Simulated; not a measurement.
{"formula": "GeTe", "space_group": "R3m", "property": "point defect", "of": {"defect": "Gd on Ge's site"}, "method": {"name": "HSE06 supercell at one k-point, with the atoms relaxed from where r²SCAN+rVV10 left them after a search in PBEsol, and corrected for its size, with r²SCAN+rVV10's changes of energy in a larger supercell of 100 atoms, with the 4f electrons of Gd held in the core, as many as Gd³⁺ has", "program": "VASP 6.6.1, with our DFT code for the band gap and the permittivities, and pydefect 0.10.1 for the correction", "known_error": "This sort of defect wasn't checked systematically, but donors' levels deeper than 0.1 eV were 0.3 eV from measured ones on average, and anion vacancies' 0.5 eV; any level at which the 4f shell of Gd gains or loses an electron is missing, and so is any charge that needs one; those tests had no larger supercell and no relaxation in the hybrid. This method failed a later check on impurities in Ge, which was that check's only host with a gap under 1 eV. It missed 9 of 19 measured levels, and we allowed at most a fifth. With each missed one put at a band edge, it was off by 31% of the gap on average, and a guess of mid-gap by 24%. That leaves out 11 more, which it hadn't settled or hadn't been run for."}, "notes": ["Charges from +1 to −1 were calculated, in a supercell of 50 atoms whose images lie 10.8 Å apart. There, at one mean-value k-point, away from Γ, VASP relaxed 13 defect structures with PBEsol, and then, with r²SCAN+rVV10, the best at each charge that the defect held. A relaxation stops, often at its first step in the second functional, once it is predicted to gain under 4 meV more in the first or 8 meV in the second, and that gain is counted. One that runs out of steps may have up to 50 meV left. The size correction (after Kumagai and Oba) uses a static permittivity of 39 to 104 by axis.", "Only the nearest neighbours are listed, so longer bonds may be left out.", "A shallow level's depth isn't the hybrid's own, since the model takes its mass and permittivity from the study in r²SCAN.", "The remaining notes are on the crystal's structure and ground state.", "A real form can lie above another if it is made at high pressure or temperature. DFT can also misrank two forms, as r²SCAN puts rutile above anatase, and hcp Co above bcc.", "Without spin–orbit coupling, a narrow gap in r²SCAN+rVV10 of a compound of Sb, Te, Hg or Tl can be too wide as well as too narrow."], "caution": "Some of these results are doubtful; see the notes after them.", "structure": {"cell": {"a": 4.172, "c": 10.81}, "sites": [["Ge", "3a", 0, 0, 0], ["Te", "3a", 0, 0, 0.4677]], "relaxed_in": "r²SCAN+rVV10", "starting_structure": "a calculated one from the Materials Project"}, "values": {"host_band_gap_eV": 0.73, "stable_charges": [1, 0], "transition_levels": [{"charges": "+1/0", "above_valence_band_eV": 0.73, "below_conduction_band_eV": 0.0, "kind": "shallow donor"}]}, "ground_state": {"method": "r²SCAN+rVV10", "program": "our DFT code", "energy_above_hull_meV_per_atom": 24, "magnetic_order": "none"}, "notes_on_the_results": {"notes": ["VASP then relaxed the perfect cell and three of the defect's structures in HSE06, on the same lattice but without dispersion forces. The perfect cell's atoms moved by up to 0.01 Å, which gained 0.02 eV, and the defect's structures were given the same moves beforehand. The valence-band top is the perfect cell's highest level, moved by r²SCAN's step from its k-point to the true top, and the gap of 0.7 eV is HSE06's by our DFT code. These values leave out spin–orbit coupling, which narrows the ground state's gap by 0.08 eV.", "With r²SCAN+rVV10, VASP also relaxed the states that are stable or nearly so in a larger supercell, of 100 atoms whose images lie 14.0 Å apart, and corrected them likewise. That changed their energies by −0.22 eV at +1 and +0.10 eV at −1. HSE06 wasn't run in that cell, and its energies at those charges are given the same changes.", "As the Fermi level rises through the gap, the defect's charge goes from +1 to 0. (+1/0) is shallow: no deeper state of its electron was found, and a hydrogen-like model with a calculated band mass of 0.19 free-electron masses binds it by under 0.01 eV. No negative state was found to be stable in the gap (though the crossing (+1/−1) lies only 0.28 eV inside the conduction band).", "Counting from the valence-band top, the study from r²SCAN+rVV10's energies, in the same gap, has (+1/0) shallow, under 0.01 eV from the conduction-band bottom by a hydrogen-like model.", "At a charge of +1, it has 6 Te at 3.06 to 3.08 Å, where Ge had 6 Te at 2.80 to 3.24 Å, and lies 0.4 Å off the site.", "At a charge of −1 it can rearrange, but the best such structure that was found misses being stable by 0.56 eV where it comes nearest: it has 6 Te at 3.01 to 3.12 Å and 2 Ge at 3.53 to 3.67 Å, where Ge had 6 Te at 2.80 to 3.24 Å, and lies 0.5 Å off the site, and 2 Ge atoms have moved 0.8 Å off their sites.", "In HSE06 some of the charge is in a band at a charge of 0, so that state is left out.", "The defect's own relaxation in HSE06 gained 0.01 eV at +1 and 0.02 eV at −1.", "The 4f electrons of Gd are held in the core, so any band edge, level or trapping that they would bring is left out. At a charge of −1 the extra electrons spread widely from each of the search's usual starting structures that settled in PBEsol, whose conduction band lies too low. So four distorted starting structures were relaxed again at a k-point where that band lies 0.08 eV higher. The lowest structure that kept those electrons localised was relaxed in r²SCAN+rVV10 at the usual k-point, and kept them there too.", "These further numbers aren't settled. A state at a charge of 0 isn't counted, since some of the charge is in a band. If it is counted, then by HSE06's own states, at +1, 0 and −1, (+1/0) lies 0.48 eV inside the conduction band. The energy of so spread an electron depends on the cell. At its one k-point, the perfect crystal's lowest empty level lies 0.44 eV above the conduction-band bottom, and the electron gains up to 0.10 eV by exchange with itself.", "The functionals r²SCAN+rVV10, HSE06 and DD-RSH-CAM agree that this defect can turn positive (a donor level), and that it is stable at a charge of +1 and 0. A level counts here however deep it is, and needn't dope the crystal. The one level that can be compared is (+1/0): r²SCAN+rVV10, HSE06 and DD-RSH-CAM make it shallow by the same hydrogen-like model, and differ by 1% of the gap. These results aren't independent: each hybrid starts from r²SCAN+rVV10's structures and spins and tries no other charge, and r²SCAN+rVV10 takes HSE06's band edges.", "Across a series of dopants on Ge's site in this crystal, r²SCAN+rVV10 and HSE06 agree on the trend of the levels that both give as values. Among 13 dopants, 33 pairs of those levels have the same charges and lie at least 5% of the gap apart in some functional, and both put 33 of these pairs in the same order. That leaves out any level that one of them doesn't settle, on which they may agree less. On whether a dopant can turn positive, negative, both or neither anywhere in the gap, they agree for 17 of the 21 whose stable charges both give. DD-RSH-CAM has too few of those levels to be compared.", "The remaining notes are on the crystal's structure and ground state.", "The crystal lies 24 meV per atom above another structure of this formula, one from Alexandria in space group R-3m, whose strongest bonds, judged by their lengths, form layers."]}, "run_times": {"this_property": ["Our DFT code, r²SCAN single point, 2 runs (2 atoms): 4 s (9×9×9 k-mesh) and 7 s (196 k-points) on 4 vCPUs (Intel Xeon).", "Our DFT code, r²SCAN single point with band energies, 4 runs (2 atoms): from 4 s (432 k-points, bands at 45 k-points) to 12 s (432 k-points, bands at 249 k-points) on 4 vCPUs, summing to 24 s.", "Our DFT code, HSE06 single point with band energies (2 atoms, 7×7×7 k-mesh, bands at 8 k-points): 24 s on 16 vCPUs (AMD EPYC).", "Our DFT code, r²SCAN DFPT Γ-point phonons, permittivity and Born charges with their ground state (2 atoms, 9×9×9 k-mesh, 18×18×18 k-mesh for the density and further k-points of its own for the field's response): 2.0 min on 4 vCPUs (AMD EPYC).", "pydefect, finite-size charge corrections, 17 runs: 2 to 3 s each on 4 vCPUs, summing to 35 s.", "Its runs, timed or not, include those on the perfect crystal, and the semilocal search for the defect's structures."]}}